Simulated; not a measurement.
{"formula": "Na2CeBiS4", "space_group": "P2/m", "property": "relaxed structure and formation energy", "method": {"name": "r²SCAN", "program": "dft", "known_error": "On compounds other than oxides and halides in our tests, it missed measured formation enthalpies by 0.06 eV per atom and volumes by 1.6% on average. Its competing phases and elements may have used any of our builds. Put on one zero, their energies agreed within 0.13 meV per atom in nine of ten, but about one magnetic run in fifty ended in another state."}, "notes": ["A learned potential took the relaxation's first steps, and DFT finished it. No distortion of lower symmetry was looked for, except any that an order of spins or orbitals brings, so the crystal may be unstable against one.", "The values with spin–orbit coupling rest on a further run, with no atom moved and the spins started along c. All the others leave it out. In our tests on four compounds of Pb, formation energies lay 0.12 eV per atom below measured enthalpies on average without the coupling, and 0.03 below with it.", "The hull is built from a list of measured and predicted phases of these elements, in the same method. Most of those were relaxed by a learned potential and then loosely by DFT, which in a few left the potential's cell as it was.", "Without spin–orbit coupling, which lowers free atoms of Tl, Pb, Bi and Po, the cohesive energy is too high.", "A label such as Na1 counts that element's sites, in the structure's order.", "The formation energy is relative to bcc Na, fcc Ce, rhombohedral Bi and orthorhombic S₈.", "Our list of phases has no other structure of this formula, so none was compared.", "r²SCAN leaves the 4f electron of trivalent Ce at the Fermi level, which can make an insulator a metal. A partly filled 4f shell has several states in r²SCAN, and a calculation can end in one that is up to 0.1 eV per atom above the lowest.", "Its two gaps alone don't show whether spin–orbit coupling has inverted the bands.", "Beside the open 4f shell of trivalent Ce, Eu or Yb, the gap in r²SCAN usually opens at the 4f levels, and was 4 to 8 times too narrow in our tests on five oxides.", "With spin–orbit coupling a gap in r²SCAN is usually too narrow, unless the bands are inverted, so it needn't be nearer the real one than the gap without.", "r²SCAN can choose the wrong magnetic order, or give one to a crystal that really has none.", "The moment on Ce is the spin alone, without the orbital moment, which opposes the spin and is usually larger."], "caution": "Some of these results are doubtful; see the notes after them.", "structure": {"cell": {"a": 7.115, "b": 4.111, "c": 7.081, "beta": 109.54}, "sites": [["Na", "1a", 0, 0, 0], ["Na", "1e", 0.5, 0.5, 0], ["Ce", "1f", 0, 0.5, 0.5], ["Bi", "1g", 0.5, 0, 0.5], ["S", "2m", 0.2477, 0, 0.7363], ["S", "2n", 0.2561, 0.5, 0.2624]], "relaxed_in": "r²SCAN", "before_relaxation": {"source": "a calculated one from the Alexandria database", "space_group": "P2/m", "cell": {"a": 7.112, "b": 4.138, "c": 7.113, "beta": 109.53}, "sites": [["Na", "1a", 0, 0, 0], ["Na", "1e", 0.5, 0.5, 0], ["Ce", "1f", 0, 0.5, 0.5], ["Bi", "1g", 0.5, 0, 0.5], ["S", "2m", 0.2434, 0, 0.7333], ["S", "2n", 0.2547, 0.5, 0.2645]]}}, "values": {"formation_energy_eV_per_atom": -1.488, "energy_above_hull_meV_per_atom": 0, "cohesive_energy_eV_per_atom": 4.02, "band_gap_eV": 0.66, "gap_is_direct": false, "least_direct_gap_eV": 0.79, "density_g_per_cm3": 4.45, "volume_Å3_per_atom": 24.4, "magnetic_order": "ferromagnetic", "kind_of_order_is_decided_in_this_method": false, "net_moment_μB_per_formula_unit": 1.0, "formation_energy_with_spin_orbit_eV_per_atom": -1.441, "band_gap_with_spin_orbit_eV": 0.25, "dimensions_of_bonding": 3, "is_polar": false, "nearest_neighbours_Å": {"Bi–S": 2.83, "Ce–S": 2.86, "Na–S": 2.94}, "neighbours": {"Na1": "6 S (4 at 2.96 and 2 at 2.97 Å) [NaS₆ octahedron]", "Na2": "6 S (2 at 2.94 and 4 at 2.95 Å) [NaS₆ octahedron]", "Ce": "6 S at 2.86 Å [CeS₆ octahedron]", "Bi": "6 S (2 at 2.83 and 4 at 2.85 Å) [BiS₆ octahedron]", "S1": "1 Bi at 2.83 Å, 2 Ce at 2.86 Å and 3 Na (2 at 2.95 and 1 at 2.97 Å)", "S2": "2 Bi at 2.85 Å, 1 Ce at 2.86 Å and 3 Na (1 at 2.94 and 2 at 2.96 Å)"}, "lowest_mixture_of_other_formulas": [{"formula": "NaBiS2", "space_group": "R-3m", "share_of_atoms": 0.5, "formation_energy_eV_per_atom": -0.878, "structure_is_from": "the Materials Project"}, {"formula": "NaCeS2", "space_group": "R-3m", "share_of_atoms": 0.5, "formation_energy_eV_per_atom": -2.094, "structure_is_from": "the Materials Project"}], "energy_above_that_mixture_meV_per_atom": -2}, "notes_on_the_results": {"notes": ["Another state ties with parallel spins, which are shown by convention.", "The lowest orders that were compared lie within 1 meV per magnetic atom of each other, so in this method the crystal would order only below about 10 K, if at all, unless other pairs of spins couple more strongly.", "Through its 6 S, Na1 shares edges with 6 Na, 4 Ce and 2 Bi, and corners with 6 Bi. Through its 6 S, Na2 shares edges with 6 Na, 2 Ce and 4 Bi, and corners with 6 Ce. Through its 6 S, Ce shares edges with 6 Na, 2 Ce and 4 Bi, and corners with 6 Na. Through its 6 S, Bi shares edges with 6 Na, 4 Ce and 2 Bi, and corners with 6 Na.", "The magnetic order is undecided, since the lowest states are too close to rank with confidence.", "The band gap runs from the top of the valence bands at the zone-boundary point k = (0.5, 0.5, 0) in the majority spin to the bottom of the conduction bands at the zone-boundary point k = (0, 0, 0.5) in the other. The least direct gap within one spin lies at the zone-boundary point k = (0.5, 0, 0). Here k is in the reciprocal axes of the conventional cell."]}, "run_times": {"relaxation_and_ground_state": ["The learned potential PET-MAD, first guess at the structure, which DFT may not use (8 atoms): 9 s on 4 vCPUs (Intel Xeon).", "r²SCAN single point, 15 runs (spin-polarised): from 13 s (8 atoms, 60 k-points, light settings) to 56 s (8 atoms, 54 k-points) on 4 vCPUs, summing to 7.9 min.", "r²SCAN single point, 4 runs (spin-polarised): from 33 s (8 atoms, 240 k-points) to 63 s (16 atoms, 120 k-points) on 16 vCPUs (Intel Xeon), summing to 2.8 min.", "r²SCAN relaxation (8 atoms, 96 k-points, spin-polarised, 6 steps): 68 s on 16 vCPUs (Intel Xeon).", "r²SCAN single point (8 atoms, 54 k-points, light settings): 7 s on 4 vCPUs (Intel Xeon).", "r²SCAN single point with band energies, 2 runs (8 atoms, 240 k-points, spin-polarised): 52 s (bands at 70 k-points) and 54 s (bands at 211 k-points) on 16 vCPUs (Intel Xeon).", "r²SCAN single point with band energies (8 atoms, 54 k-points, bands at 13 k-points, spin-polarised): 72 s on 4 vCPUs (Intel Xeon).", "r²SCAN+SOC single point with band energies, 2 runs (8 atoms, 54 k-points): 53 s (bands at 13 k-points) and 3.9 min (with a search for the band edges over many further k-points) on 16 vCPUs (Intel Xeon).", "Together these used 3.4 vCPU-hours."]}}